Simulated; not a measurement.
{"formula": "TmPdGa2", "space_group": "Cmcm", "property": "surface energy and work function", "of": {"face": "(0 1 0)", "termination": "Pd, with 2 Ga at 0.74 Å beneath it as cut"}, "method": {"name": "r²SCAN on a slab", "program": "our DFT code", "known_error": "In our r²SCAN tests, work functions were 0.2 eV too low on average and up to 0.7 (37 faces of 16 crystals), and five elements' mean surface energies within 21% of measurement; compounds' are untested."}, "notes": ["The surface stress is rough: in our test on one face of a metal, it went from 0.8 to 1.9 N/m with the mesh and the thickness.", "The cut breaks 14.0 Pd–Ga (2.62 Å), 14.0 Tm–Ga (3.12 Å) and 14.0 Tm–Pd (3.03 Å) bonds per nm², for the two new faces together.", "The slab is bare and stoichiometric. A learned potential (PET-OMat) chose its cut and starting positions, from which r²SCAN relaxed it. A reconstruction may have been missed, and no other thickness was tried.", "The remaining notes are on the crystal's structure and ground state.", "Tm is calculated as trivalent, with its 4f electrons held in the core, so their moment and levels are left out. Its PAW file is pslibrary's, regenerated with an added f projector that was set by agreement with VASP."], "structure": {"cell": {"a": 4.36, "b": 9.983, "c": 6.539}, "sites": [["Tm", "4c", 0, 0.0874, 0.25], ["Pd", "4c", 0, 0.7987, 0.25], ["Ga", "8f", 0, 0.3726, 0.0535]], "relaxed_in": "r²SCAN", "starting_structure": "a measured one from the Crystallography Open Database", "slab": {"atoms": 24, "thickness_A": 15.0, "surface_cell": {"a": 4.36, "b": 6.54, "gamma": 90.0}}}, "values": {"surface_energy_J_per_m2": 1.28, "work_function_eV": 4.45, "tensile_surface_stress_averaged_over_directions_N_per_m": 1.0, "outer_atoms_move_out_from_slab_middle_A": {"Pd": -0.27}}, "ground_state": {"method": "r²SCAN", "program": "our DFT code", "energy_above_hull_meV_per_atom": 0, "magnetic_order_without_4f_moments": "none"}, "notes_on_the_results": {"notes": ["Another cut of this face gives 1.31 J/m²."]}, "run_times": {"this_property": ["The learned potential PET-OMat, first guess at the structure, which DFT may not use (8 atoms): 9 s on 4 vCPUs (AMD EPYC).", "The learned potential PET-OMat, screening and relaxations of candidate slabs, 3 runs (at most 112 atoms): from 38 s (1 face) to 2.5 min (13 faces) on 16 vCPUs (AMD EPYC), summing to 4.0 min.", "Our DFT code, r²SCAN relaxation in a fixed cell, 5 runs (cell with vacuum): from 33 s (24 atoms, 54 k-points, 5 steps) to 69 s (24 atoms, 42 k-points, 5 steps) on 16 vCPUs (Intel Xeon), summing to 4.0 min.", "Our DFT code, r²SCAN single point, 8 runs: from 19 s (8 atoms, 1,521 k-points) to 89 s (24 atoms, 117 k-points, cell with vacuum) on 16 vCPUs (Intel Xeon), summing to 7.1 min.", "Together these used 4.0 vCPU-hours.", "These runs were for 5 cuts of its faces together."]}}